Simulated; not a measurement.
{"formula": "Al2TeSe4", "space_group": "I4/m", "property": "electronic permittivity and Born charges", "method": {"name": "HSE06 perturbation theory, with the ions held, on the structure from r²SCAN+rVV10", "program": "dft", "known_error": "In our tests of HSE06 on 19 crystals without moments, the electronic permittivity was typically 2% from the measured one, and at worst 35% too low."}, "notes": ["The indices and the reflectance, at normal incidence, hold well below the gap and above the vibrations, and the polarisability is by Clausius and Mossotti's relation. A single permittivity is a mean over directions, and the single index and the reflectance follow from the mean electronic permittivity. The principal indices are listed lowest first, and the birefringence is their spread.", "Tensors have x along a and y in the plane of a and b, and a Born tensor is that of the atom at its site's listed position, with a row for each direction of the field.", "The structure's stability wasn't tested in HSE06.", "The values leave out spin–orbit coupling.", "The remaining notes are on the crystal's structure and ground state.", "The gap in r²SCAN+rVV10 is typically 20 to 30% too narrow, by our tests.", "With spin–orbit coupling a gap in r²SCAN+rVV10 is usually too narrow, so it needn't be nearer the real one than the gap without."], "structure": {"cell": {"a": 7.548, "c": 6.352}, "sites": [["Al", "4d", 0, 0.5, 0.25], ["Te", "2a", 0, 0, 0], ["Se", "8h", 0.1731, 0.3332, 0]], "relaxed_in": "r²SCAN+rVV10", "starting_structure": "a calculated one, made by putting other elements into a structure from the Materials Project or the Crystallography Open Database and relaxing it with the learned potential PET-OMat"}, "values": {"electronic_permittivity": 7.91, "refractive_index": 2.81, "principal_refractive_indices": [2.377, 3.008, 3.008], "birefringence": 0.631, "reflectance_below_the_gap": 0.226, "electronic_polarisability_Å3_per_formula_unit": 30.1, "electronic_permittivity_tensor": [[9.05, 0, 0], [0, 9.05, 0], [0, 0, 5.65]], "born_charges_e": [{"site": "Al", "mean": 2.68, "tensor": [[2.4, 1.35, 0], [-1.35, 2.4, 0], [0, 0, 3.24]]}, {"site": "Te", "mean": 3.42, "tensor": [[5.34, -0.96, 0], [0.96, 5.34, 0], [0, 0, -0.41]]}, {"site": "Se", "mean": -2.19, "tensor": [[-1.14, -0.35, 0], [0.52, -3.93, 0], [0, 0, -1.51]]}]}, "ground_state": {"method": "r²SCAN+rVV10", "program": "dft", "energy_above_hull_meV_per_atom": 0, "magnetic_order": "none"}, "run_times": {"this_property": ["HSE06 single point (7 atoms, 3×3×3 k-mesh): 9 s on 16 vCPUs (AMD EPYC).", "HSE06 DFPT permittivity and Born charges with their ground state (7 atoms, 3×3×3 k-mesh, further k-points of its own for the field's response): 68 s on 16 vCPUs (AMD EPYC).", "Together these used 21 vCPU-minutes."]}}